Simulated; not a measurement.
{"formula": "Ba2Bi2CuZnF14", "space_group": "C2/c", "property": "electric field gradients and quadrupole couplings", "method": {"name": "r²SCAN+U (U = 3 eV on Cu)", "program": "dft", "known_error": "In our tests on 74 crystals, none a known magnet or with a U, 83 quadrupole couplings lay typically 10% from the measured ones, but small ones can be far off, and in four salts with nearly degenerate d orbitals Fe's Mössbauer splittings were mostly 1.6 to 3 times too large."}, "notes": ["The gradients are for atoms at rest. Vzz is the tensor's principal value of largest size. A coupling is the size of eQVzz/h, for the isotope's tabulated quadrupole moment Q (Stone, IAEA, INDC(NDS)-0833, 2021, and for Bi arXiv:2503.19488). A site's number counts its element's sites in the structure's order. The gradients are calculated with harder PAW data than usual, which can change the gradients at elements other than Bi by about a tenth.", "Spin–orbit coupling is left out, which can move the gradients at and beside Bi. In our tests it moved some heavy elements' by next to nothing, and Bi's in Bi₂Se₃ by over half.", "The gradients are those of the magnetic state, whose order, uneven filling of the orbitals or slight distortion can give a site a gradient or an asymmetry that the structure's symmetry forbids. Where it makes a site's atoms differ, the largest is given. An NQR line leaves out the hyperfine field of that order, which would split it.", "The remaining notes are on the crystal's structure and ground state.", "In our tests on five chlorides and bromides, the gap in r²SCAN with a U was up to 1.5 eV too narrow. We have tested no fluoride, whose gap may be several eV too narrow.", "r²SCAN+U can choose the wrong magnetic order, or give one to a crystal that really has none.", "Where Cu is beyond divalent, the gap and the moments can be false: r²SCAN with a U gave both to LaCuO₃, whose films are paramagnetic metals (Wang et al., arXiv:2504.07369, 2025)."], "caution": "Some of these results are doubtful; see the notes after them.", "values": {"sites": {"Ba": {"Vzz_1e21_V_per_m2": 7.3, "asymmetry": 0.24, "isotope": "137Ba", "quadrupole_coupling_size_MHz": 41.7, "highest_NQR_line_MHz": 21.0}, "Bi": {"Vzz_1e21_V_per_m2": -17.3, "asymmetry": 0.61, "Vzz_axis": "at 37° to its shortest bond (to F)", "isotope": "209Bi", "quadrupole_coupling_size_MHz": 177, "highest_NQR_line_MHz": 28.6}, "Cu": {"Vzz_1e21_V_per_m2": -22.3, "asymmetry": 0.15, "isotope": "63Cu", "quadrupole_coupling_size_MHz": 119, "highest_NQR_line_MHz": 59.6}, "Zn": {"Vzz_1e21_V_per_m2": -4.98, "asymmetry": 0.74, "isotope": "67Zn", "quadrupole_coupling_size_MHz": 14.7, "highest_NQR_line_MHz": 4.06}, "F1": {"Vzz_1e21_V_per_m2": -7.35, "asymmetry": 0.87}, "F2": {"Vzz_1e21_V_per_m2": 7.5, "asymmetry": 0.29}, "F3": {"Vzz_1e21_V_per_m2": 7.65, "asymmetry": 0.56}, "F4": {"Vzz_1e21_V_per_m2": 7.12, "asymmetry": 0.59}, "F5": {"Vzz_1e21_V_per_m2": 5.29, "asymmetry": 0.51}, "F6": {"Vzz_1e21_V_per_m2": 6.27, "asymmetry": 0.29}, "F7": {"Vzz_1e21_V_per_m2": 4.88, "asymmetry": 0.62}}}, "structure": {"cell": {"a": 14.366, "b": 5.13, "c": 16.524, "beta": 88.41}, "sites": [["Ba", "8f", 0.1832, 0.4205, 0.1324], ["Bi", "8f", 0.1058, 0.4578, 0.3801], ["Cu", "4a", 0, 0, 0], ["Zn", "4e", 0, 0.9469, 0.25], ["F", "8f", 0.0202, 0.3309, 0.6725], ["F", "8f", 0.0319, 0.146, 0.1021], ["F", "8f", 0.0729, 0.3147, 0.5168], ["F", "8f", 0.1036, 0.177, 0.2636], ["F", "8f", 0.1381, 0.1691, 0.9399], ["F", "8f", 0.1776, 0.3294, 0.7801], ["F", "8f", 0.2447, 0.1045, 0.5969]], "relaxed_in": "r²SCAN+U (U = 3 eV on Cu)", "starting_structure": "a calculated one from the Materials Project"}, "ground_state": {"method": "r²SCAN+U", "program": "dft", "energy_above_hull_meV_per_atom": 51, "magnetic_order": "ferromagnetic", "kind_of_order_is_decided_in_this_method": false}, "notes_on_the_results": {"notes": ["By Löwdin's projections, Bi's p orbital along the axis of Vzz holds 0.46 electrons, and the two across it 0.41 each on average. These counts move charge from anions to cations, so they compare only between sites with like neighbours, and to about 0.03 electron. In our tests an imbalance of under 0.2 electron followed the gradient poorly.", "Where the asymmetry is near 1, Vzz's sign and axis say little.", "The remaining notes are on the crystal's structure and ground state.", "The magnetic order is undecided, since the lowest states are too close to rank with confidence.", "The electrons with a U may settle in several states, and this is the lowest that a search found in this cell."]}, "run_times": {"this_property": ["r²SCAN+U single point with electric field gradients (40 atoms, 80 k-points, spin-polarised, 800 eV cutoff): 6.0 min on 16 vCPUs (AMD EPYC).", "r²SCAN+U single point (40 atoms, 80 k-points, spin-polarised): 2.6 min on 16 vCPUs (AMD EPYC).", "Together these used 2.3 vCPU-hours."]}}